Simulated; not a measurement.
{"formula": "MgZn14Ga", "space_group": "Amm2", "property": "electric field gradients and quadrupole couplings", "method": {"name": "r²SCAN", "program": "dft", "known_error": "In our tests on 74 crystals, 83 quadrupole couplings of various elements lay typically 10% from the measured ones, and within 25% four times in five, though small ones can be far off."}, "notes": ["The gradients are for atoms at rest. Vzz is the tensor's principal value of largest size. A coupling is the size of eQVzz/h, for the isotope's tabulated quadrupole moment Q (Stone, IAEA, INDC(NDS)-0833, 2021). A site's number counts its element's sites in the structure's order."], "structure": {"cell": {"a": 9.731, "b": 5.303, "c": 9.24}, "sites": [["Mg", "2a", 0, 0, 0], ["Zn", "2b", 0.5, 0, 0.0069], ["Zn", "2b", 0.5, 0, 0.5074], ["Zn", "4c", 0.2533, 0, 0.1745], ["Zn", "4c", 0.2532, 0, 0.6751], ["Zn", "4d", 0, 0.2484, 0.2505], ["Zn", "4e", 0.5, 0.2497, 0.7553], ["Zn", "8f", 0.2622, 0.2505, 0.9238], ["Ga", "2a", 0, 0, 0.4971]], "relaxed_in": "r²SCAN", "starting_structure": "a calculated one from the Alexandria database"}, "values": {"sites": {"Mg": {"Vzz_1e21_V_per_m2": 1.86, "asymmetry": 0.0, "isotope": "25Mg", "quadrupole_coupling_size_MHz": 8.94, "highest_NQR_line_MHz": 2.68}, "Zn1": {"Vzz_1e21_V_per_m2": 3.12, "asymmetry": 0.13, "isotope": "67Zn", "quadrupole_coupling_size_MHz": 9.21, "highest_NQR_line_MHz": 2.75}, "Zn2": {"Vzz_1e21_V_per_m2": 2.79, "asymmetry": 0.17, "isotope": "67Zn", "quadrupole_coupling_size_MHz": 8.23, "highest_NQR_line_MHz": 2.45}, "Zn3": {"Vzz_1e21_V_per_m2": 3.35, "asymmetry": 0.02, "isotope": "67Zn", "quadrupole_coupling_size_MHz": 9.88, "highest_NQR_line_MHz": 2.96}, "Zn4": {"Vzz_1e21_V_per_m2": 3.6, "asymmetry": 0.19, "isotope": "67Zn", "quadrupole_coupling_size_MHz": 10.6, "highest_NQR_line_MHz": 3.16}, "Zn5": {"Vzz_1e21_V_per_m2": 3.97, "asymmetry": 0.52, "isotope": "67Zn", "quadrupole_coupling_size_MHz": 11.7, "highest_NQR_line_MHz": 3.35}, "Zn6": {"Vzz_1e21_V_per_m2": 3.0, "asymmetry": 0.04, "isotope": "67Zn", "quadrupole_coupling_size_MHz": 8.86, "highest_NQR_line_MHz": 2.66}, "Zn7": {"Vzz_1e21_V_per_m2": 3.35, "asymmetry": 0.24, "isotope": "67Zn", "quadrupole_coupling_size_MHz": 9.88, "highest_NQR_line_MHz": 2.93}, "Ga": {"Vzz_1e21_V_per_m2": 8.19, "asymmetry": 0.73, "Vzz_axis": "along a", "isotope": "69Ga", "quadrupole_coupling_size_MHz": 33.9, "highest_NQR_line_MHz": 18.4}}}, "ground_state": {"method": "r²SCAN", "program": "dft", "energy_above_hull_meV_per_atom": 50, "magnetic_order": "none"}, "notes_on_the_results": {"notes": ["By Löwdin's projections, Ga's p orbital along the axis of Vzz holds 1.10 electrons, and the two across it 1.19 each on average. These counts move charge from anions to cations, so they compare only between sites with like neighbours, and to about 0.03 electron. In our tests an imbalance of under 0.2 electron followed the gradient poorly.", "At Mg, Zn1, Zn2, Zn3, Zn4, Zn5, Zn6 and Zn7, a coarser mesh of k-points may change the gradient by up to a quarter, or by 0.04 × 10²¹ V/m² where it is small."]}, "run_times": {"this_property": ["r²SCAN single point with electric field gradients, 2 runs (16 atoms): 35 s (384 k-points) and 53 s (768 k-points) on 16 vCPUs (Intel Xeon).", "r²SCAN single point (16 atoms, 960 k-points): 4.0 min on 16 vCPUs (Intel Xeon).", "Together these used 88 vCPU-minutes."]}}